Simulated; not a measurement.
{"material": "amorphous SiO₂/largely crystalline HfO₂ with an oxide layer of 50% Cs and 50% Te", "family": "dipole layers between amorphous silica and largely crystalline hafnia", "design": {"dopant": "Te", "codopant": "Cs", "share": 50}, "added_cations_1e14_per_cm2": {"Cs": 3.63, "Te": 3.63}, "method": "Learned potentials made this structure. NEP89 quenched the two films, and PET-MAD relaxed them, and then, with every mass set to 25 u, melted the middle of the stack at 5000 K, held it at 3200 K for 4.5 ps, cooled it to 1400 K in 9 ps and then to 100 K, and relaxed it. r²SCAN at 500 eV (PAW, Γ point, dipole correction) then relaxed it for up to 12 steps, towards 0.12 eV/Å. Atoms tagged 0 stayed where the potentials put them, and those tagged 2 moved as one body. The undoped stacks' and crystalline oxides' values were calculated beforehand in the DFT code, with the same PAW files. A threshold shift is the vacuum step of a blank, which is the same stack with a layer of HfO₂, less this stack's.", "check_against_measurements": "This method missed its check: for six elements, differences between mean shifts were 0.32 V off, where 0.25 was allowed and predicting no change gives 0.44. That supports a large change's direction, and not its size. The other quantities are unchecked. No measured shift was compared for Cs. No measured shift was compared for Te.", "limits": "There is no silicon channel, gate metal or fixed charge, and the layer was put at the interface by hand. The potentials have no explicit long-range electrostatics. PET-MAD's energies favour large dipoles more than r²SCAN's do, so it probably exaggerates differences between layers. The slab's free faces can set its gap. The melt's height is fixed by an assumed volume for each oxide, which the added thickness mostly repeats.", "note": "This is one small glass. Its step scatters from glass to glass by 0.6 to 1.2 V, depending on the layer, so only the mean of many is a prediction. A state's shares are as the DFT code divides it among the atoms, and another division would give other shares.", "zero_of_the_shifts": "The blank only adds HfO₂ to HfO₂, which should shift nothing, yet its vacuum step lies 0.26 ± 0.05 V from that of the stack with no layer, for an unknown cause. So the zero of these shifts is unsure by about that much, and those from the blank were mostly more negative than the measured ones.", "threshold_shift_of_all_cells_V": {"mean": -1.445, "standard_error": 0.093, "cells": 127, "mean_from_the_stack_with_no_layer": -1.183}, "r2SCAN": {"vacuum_step_hafnia_less_silica_eV": -0.588, "slab_gap_eV": 2.914, "highest_filled_state_shares": {"O": 0.94, "Si": 0.02, "Hf": 0.02, "Cs": 0.0, "Te": 0.02}, "lowest_empty_state_shares": {"O": 0.43, "Si": 0.0, "Hf": 0.08, "Cs": 0.02, "Te": 0.47}, "threshold_shift_V": -0.362, "largest_force_left_eV_per_angstrom": 0.049, "dopants": {"Cs": {"effective_coordination_number": 7.0, "oxygen_bond_angstrom": 3.132, "share_of_its_oxygens_on_Si": 0.3, "share_of_its_oxygens_on_Hf": 0.7}, "Te": {"effective_coordination_number": 3.2, "oxygen_bond_angstrom": 1.903, "share_of_its_oxygens_on_Si": 0.08, "share_of_its_oxygens_on_Hf": 0.92}}, "Si_O_Si_bridges": 47, "oxygens_on_one_Si": 3, "O_O_bonds": 0}, "structure_from_the_learned_potentials": {"cell_angstrom": [10.5, 10.5, 30.0], "elements": "O O O O Si O O Si O O O Si O O Si O O Si O O O O O O O O O O Si O Si O Si O O Si O Si O O O O Si O Si O O Si O O Si Si Si O O Si O O O O O Si Si O Si Si O Si Si Si O O O O O O O O O O Hf Hf Hf Hf Hf O Hf O O Hf Hf O O O O O O O O Hf O O O Hf Hf O Hf O O Hf Hf O Hf O O Hf O O O O O O Hf O O Hf Hf Hf O O Hf Hf Hf O Hf O O O O O O O O O Cs O O Te O O Te O Te O O Cs O Cs O Cs Te O", "tags": "010000101011000010001100101101100111011101101010101010001111111000110110212121212221211122121222221122121221111222212111122112112111222211111221111111111111111111", "positions_angstrom": [[1.927, 1.31, 7.548], [7.732, 8.657, 12.05], [3.949, 4.829, 5.776], [0.362, 1.265, 5.427], [1.901, 1.433, 5.915], [4.692, 8.739, 5.292], [6.932, 6.26, 12.443], [2.369, 4.428, 5.906], [1.21, 1.286, 12.286], [0.579, 6.617, 7.35], [1.294, 6.135, 11.619], [5.788, 5.536, 11.579], [9.398, 4.539, 7.127], [5.057, 4.369, 7.977], [8.849, 8.543, 5.972], [2.846, 0.21, 5.4], [0.721, 9.227, 11.711], [0.757, 1.27, 8.664], [10.086, 7.746, 5.251], [2.122, 8.178, 5.771], [9.276, 0.376, 12.186], [9.192, 5.552, 11.778], [7.41, 8.107, 5.339], [7.438, 3.297, 8.353], [5.273, 2.787, 9.963], [5.612, 6.641, 6.586], [5.03, 7.921, 9.429], [2.693, 8.299, 10.362], [5.364, 5.053, 6.546], [0.404, 3.739, 11.846], [4.465, 2.874, 11.365], [6.166, 9.104, 7.41], [8.04, 3.655, 6.876], [2.874, 3.143, 11.271], [0.107, 5.076, 9.476], [9.128, 8.273, 9.179], [9.86, 1.13, 7.859], [0.297, 10.458, 12.653], [4.574, 1.344, 11.913], [0.802, 2.413, 9.777], [2.357, 2.89, 5.353], [8.678, 9.749, 9.786], [8.408, 7.074, 12.007], [6.804, 4.389, 6.065], [1.352, 2.554, 11.297], [1.598, 4.3, 7.362], [4.766, 9.228, 11.722], [5.981, 8.136, 6.103], [6.866, 0.452, 11.356], [1.528, 5.65, 5.152], [5.311, 0.141, 11.086], [9.491, 1.085, 6.272], [6.101, 3.879, 9.102], [8.904, 10.156, 5.82], [3.611, 9.394, 7.598], [0.962, 7.053, 5.833], [5.167, 4.112, 12.212], [0.24, 8.126, 9.374], [8.487, 7.221, 10.221], [1.259, 10.47, 9.509], [6.379, 5.11, 10.126], [8.189, 10.008, 11.323], [4.195, 7.977, 10.819], [8.875, 8.168, 7.546], [4.966, 9.235, 8.489], [0.256, 5.11, 7.865], [4.469, 6.543, 11.537], [0.068, 5.17, 11.092], [3.306, 9.262, 5.999], [1.255, 9.025, 10.212], [5.046, 0.022, 9.485], [8.444, 2.309, 6.052], [2.538, 6.543, 24.786], [2.398, 0.114, 21.239], [2.534, 1.294, 24.789], [7.784, 8.874, 19.738], [6.036, 8.983, 24.845], [5.8, 7.588, 20.52], [4.283, 1.333, 22.835], [0.656, 5.718, 14.589], [9.537, 5.172, 23.315], [4.286, 2.586, 24.419], [0.787, 7.835, 24.417], [8.551, 8.441, 17.78], [7.785, 7.836, 24.416], [3.456, 10.212, 16.757], [0.795, 9.475, 20.614], [6.866, 3.833, 17.82], [7.785, 1.336, 22.834], [0.786, 2.585, 24.418], [0.698, 6.255, 20.676], [2.537, 8.984, 24.848], [9.437, 2.462, 17.344], [0.788, 4.057, 23.029], [0.782, 1.335, 22.833], [2.536, 3.735, 24.846], [9.535, 6.54, 24.787], [7.783, 6.586, 22.832], [4.61, 5.038, 19.259], [0.166, 7.962, 14.871], [6.034, 6.542, 24.787], [9.536, 3.731, 24.84], [2.078, 7.769, 20.051], [2.538, 10.422, 23.32], [7.366, 1.9, 17.627], [6.036, 1.293, 24.789], [6.036, 5.172, 23.316], [9.966, 7.88, 20.644], [7.856, 2.354, 19.725], [7.75, 0.517, 20.446], [4.021, 6.557, 20.292], [7.786, 9.309, 23.029], [6.036, 10.422, 23.319], [9.537, 8.98, 24.84], [6.037, 3.734, 24.844], [6.218, 3.941, 19.776], [4.284, 6.583, 22.83], [9.424, 5.419, 21.198], [3.417, 1.864, 18.82], [4.149, 7.546, 18.426], [5.959, 10.433, 21.206], [4.286, 4.057, 23.029], [4.286, 7.834, 24.417], [5.443, 1.784, 16.596], [2.483, 5.39, 21.154], [7.786, 2.586, 24.417], [5.722, 8.954, 19.008], [7.878, 6.959, 20.805], [4.286, 9.307, 23.03], [1.497, 8.025, 16.538], [2.534, 8.798, 17.979], [4.209, 0.913, 20.592], [9.538, 10.422, 23.317], [0.79, 9.308, 23.03], [2.536, 5.172, 23.316], [7.786, 4.058, 23.028], [6.702, 8.392, 17.293], [8.208, 6.386, 18.821], [6.563, 5.31, 21.141], [1.033, 9.928, 18.754], [2.075, 7.771, 13.781], [9.536, 1.29, 24.79], [0.785, 6.583, 22.832], [9.624, 0.051, 21.134], [0.579, 2.625, 20.136], [3.993, 9.848, 19.351], [8.895, 0.041, 18.117], [3.62, 1.577, 16.981], [9.355, 9.178, 16.064], [9.436, 6.806, 16.636], [9.339, 5.243, 17.725], [8.074, 1.079, 15.767], [9.804, 0.684, 16.502], [0.39, 5.484, 18.772], [9.336, 7.434, 13.401], [8.688, 3.705, 13.978], [5.226, 2.591, 20.652], [4.95, 5.644, 16.41], [6.428, 0.438, 18.76], [6.199, 9.574, 14.553], [2.073, 5.962, 13.391], [0.409, 9.958, 14.163]]}, "structure_after_r2SCAN": {"cell_angstrom": [10.5, 10.5, 30.0], "elements": "O O O O Si O O Si O O O Si O O Si O O Si O O O O O O O O O O Si O Si O Si O O Si O Si O O O O Si O Si O O Si O O Si Si Si O O Si O O O O O Si Si O Si Si O Si Si Si O O O O O O O O O O Hf Hf Hf Hf Hf O Hf O O Hf Hf O O O O O O O O Hf O O O Hf Hf O Hf O O Hf Hf O Hf O O Hf O O O O O O Hf O O Hf Hf Hf O O Hf Hf Hf O Hf O O O O O O O O O Cs O O Te O O Te O Te O O Cs O Cs O Cs Te O", "tags": "010000101011000010001100101101100111011101101010101010001111111000110110212121212221211122121222221122121221111222212111122112112111222211111221111111111111111111", "positions_angstrom": [[1.927, 1.31, 7.548], [7.568, 8.64, 11.959], [3.949, 4.829, 5.776], [0.362, 1.265, 5.427], [1.901, 1.433, 5.915], [4.692, 8.739, 5.292], [6.827, 6.255, 12.418], [2.369, 4.428, 5.906], [1.135, 1.309, 12.29], [0.579, 6.617, 7.35], [1.158, 6.151, 11.6], [5.698, 5.521, 11.553], [9.398, 4.539, 7.127], [5.057, 4.369, 7.977], [8.849, 8.543, 5.972], [2.846, 0.21, 5.4], [0.742, 9.249, 11.699], [0.757, 1.27, 8.664], [10.086, 7.746, 5.251], [2.122, 8.178, 5.771], [9.214, 0.34, 12.141], [9.044, 5.503, 11.671], [7.41, 8.107, 5.339], [7.438, 3.297, 8.353], [5.24, 2.774, 9.949], [5.612, 6.641, 6.586], [5.013, 7.917, 9.417], [2.637, 8.249, 10.287], [5.364, 5.053, 6.546], [0.331, 3.745, 11.83], [4.401, 2.867, 11.335], [6.166, 9.104, 7.41], [8.04, 3.655, 6.876], [2.814, 3.152, 11.25], [0.074, 5.059, 9.457], [9.064, 8.283, 9.172], [9.86, 1.13, 7.859], [0.241, 10.455, 12.624], [4.492, 1.34, 11.888], [0.764, 2.409, 9.772], [2.357, 2.89, 5.353], [8.6, 9.753, 9.764], [8.28, 7.051, 11.911], [6.804, 4.389, 6.065], [1.292, 2.568, 11.294], [1.598, 4.3, 7.362], [4.661, 9.23, 11.672], [5.981, 8.136, 6.103], [6.793, 0.474, 11.362], [1.528, 5.65, 5.152], [5.244, 0.142, 11.069], [9.491, 1.085, 6.272], [6.089, 3.861, 9.097], [8.904, 10.156, 5.82], [3.611, 9.394, 7.598], [0.962, 7.053, 5.833], [5.1, 4.096, 12.194], [0.164, 8.116, 9.404], [8.376, 7.214, 10.155], [1.24, 10.453, 9.483], [6.338, 5.088, 10.126], [8.095, 9.996, 11.301], [4.13, 7.957, 10.777], [8.875, 8.168, 7.546], [4.966, 9.235, 8.489], [0.256, 5.11, 7.865], [4.384, 6.52, 11.491], [-0.032, 5.168, 11.067], [3.306, 9.262, 5.999], [1.217, 9.012, 10.194], [5.033, 0.031, 9.464], [8.444, 2.309, 6.052], [2.092, 6.465, 24.404], [1.968, 0.045, 20.861], [2.087, 1.216, 24.407], [7.36, 8.819, 19.451], [5.589, 8.905, 24.462], [5.392, 7.525, 20.218], [3.836, 1.256, 22.452], [0.399, 5.666, 14.472], [9.09, 5.094, 22.932], [3.84, 2.509, 24.036], [0.341, 7.758, 24.034], [8.219, 8.421, 17.553], [7.338, 7.758, 24.034], [3.059, 10.126, 16.405], [0.363, 9.41, 20.248], [6.423, 3.762, 17.435], [7.339, 1.258, 22.452], [0.34, 2.508, 24.035], [0.271, 6.177, 20.282], [2.09, 8.906, 24.466], [9.014, 2.452, 17.102], [0.341, 3.979, 22.646], [0.336, 1.257, 22.45], [2.09, 3.657, 24.464], [9.088, 6.462, 24.404], [7.337, 6.508, 22.449], [4.176, 4.976, 18.869], [-0.055, 7.948, 14.767], [5.588, 6.465, 24.404], [9.09, 3.654, 24.457], [1.684, 7.713, 19.726], [2.092, 10.344, 22.937], [6.941, 1.842, 17.287], [5.589, 1.216, 24.407], [5.589, 5.094, 22.933], [9.542, 7.797, 20.125], [7.4, 2.329, 19.384], [7.333, 0.491, 20.102], [3.628, 6.463, 19.961], [7.339, 9.231, 22.646], [5.59, 10.345, 22.936], [9.09, 8.902, 24.458], [5.59, 3.656, 24.461], [5.779, 3.877, 19.398], [3.837, 6.506, 22.447], [8.996, 5.362, 20.829], [3.011, 1.795, 18.407], [3.804, 7.499, 18.122], [5.521, 10.379, 20.823], [3.839, 3.979, 22.647], [3.839, 7.756, 24.034], [5.05, 1.664, 16.215], [2.045, 5.306, 20.772], [7.34, 2.509, 24.035], [5.338, 8.899, 18.714], [7.441, 6.878, 20.442], [3.84, 9.229, 22.648], [1.181, 7.828, 16.383], [2.19, 8.754, 17.727], [3.775, 0.875, 20.228], [9.091, 10.344, 22.934], [0.343, 9.23, 22.648], [2.09, 5.094, 22.934], [7.339, 3.981, 22.645], [6.383, 8.353, 17.016], [7.753, 6.266, 18.459], [6.085, 5.235, 20.774], [0.629, 9.883, 18.403], [1.938, 7.702, 13.748], [9.09, 1.212, 24.407], [0.338, 6.505, 22.45], [9.196, -0.027, 20.774], [0.216, 2.562, 19.768], [3.605, 9.806, 19.004], [8.489, 0.038, 17.892], [3.226, 1.489, 16.58], [9.096, 9.194, 15.886], [9.092, 6.82, 16.374], [8.912, 5.2, 17.326], [7.778, 1.02, 15.476], [9.472, 0.694, 16.317], [-0.065, 5.349, 18.404], [9.247, 7.457, 13.209], [8.284, 3.312, 13.491], [4.76, 2.563, 20.287], [4.735, 5.72, 16.085], [6.015, 0.393, 18.418], [5.856, 9.526, 14.427], [1.875, 5.906, 13.384], [0.308, 9.945, 14.125]]}, "run_times": ["melt and quench of 2 cells with the learned potential PET-MAD, 64 runs (162 atoms): 2,031 to 5,428 s each on 4 vCPUs (AMD EPYC, Intel Xeon).", "r²SCAN relaxation, 127 runs (162 atoms): 138 to 1,164 s each on 16 vCPUs (AMD EPYC, Intel Xeon).", "HSE06 single point, 4 runs (162 atoms): 661 to 1,314 s each on 16 vCPUs (AMD EPYC, Intel Xeon)."]}